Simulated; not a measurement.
{"material": "TaNi₂ on c-BN(110)", "family": "contacts to nitride semiconductors", "design": {"semiconductor": "c-BN", "face": "(110)", "contact": "TaNi2"}, "name": "TaNi₂ on c-BN(110)", "semiconductor": "c-BN", "semiconductor_face": "(110)", "contact": "TaNi2", "contact_structure": "relaxed from COD 1522278", "contact_space_group": "I4/mmm", "spin": "none, so any magnetic order is left out", "terminating_element": null, "segregated_element": null, "method": "Periodic cells of alternating semiconductor and contact, each with two interfaces and its own orientation of the contact, which takes the strain. The learned potential PET-MAD chose each cell's endings and arrangement. Our DFT code then relaxed all but the semiconductor's middle in r²SCAN (PAW, 480 eV). A barrier joins r²SCAN's Fermi level to the bulk's HSE06 band edges through the electrostatic potential in that middle, with spin–orbit coupling in the valence edge. It and the interface energy are means of the cell's two interfaces. The interface energy is against the bulk semiconductor and the strained contact, whose strain energy is the learned potential's, at the chemical potentials given, which are in the middle of any range that is left free, and against the pure element for any added atoms. That with no reservoir has each cell at the potentials that favour it least, of those that the two crystals allow. A relaxation has settled once its forces are under 0.12 eV/Å and the next step promises under 0.03 eV, or once they are under 0.35 eV/Å and two steps have gained under 0.03 eV.", "check_against_measurements": {"summary": "This method failed its comparison with measurements on such contacts. Against published electron barriers of 13 contacts on GaN and AlN, it was 1.16 eV off (root mean square), though studies of n-type and p-type layers differ by more than that among themselves. Within one study, the difference between two contacts was 1.00 eV off, which is worse than the 0.42 eV of predicting none. AlGaN₂, BN, most compounds and interface energies are unchecked. That comparison came before the search was made to favour stoichiometric faces, and a rerun of most of its cases was still worse than predicting none. The calculated gaps of GaN and AlN are 3.15 and 5.61 eV, against a measured 3.43 (Liu et al., MRS Proceedings) and 6.02 (Physical Review B 82, 075208, 2010). So these values are this method's, and aren't known to be a real contact's.", "properties": {}}, "notes": ["every interface is clean and at 0 K; the search lets the outer 3 to 4 Å of each crystal mix, which for a reactive metal can take up most or all of the contact, as that may be only 11 Å thick", "the search is short and can miss the lowest arrangement, and the barriers have no image lowering or band bending", "the k-mesh is shifted to leave out the zone's centre, so states at a band's very edge aren't sampled; a negative barrier means that the Fermi level lies in the band, and its size is rough", "VASP supplied the band edges' small steps from the k-mesh to the true extrema, and the spin–orbit shift", "in choosing the cells, any more or less N than a stoichiometric face has was priced at whichever end of the semiconductor's range of chemical potentials favours it least"], "electron_barrier_eV": 3.14, "hole_barrier_eV": 2.64, "hse06_band_gap_eV": 5.78, "interface_energy_J_per_m2": 3.82, "interface_energy_with_no_reservoir_J_per_m2": 4.0, "values_are": "means over the cells", "cells_without_a_result": 0, "barrier_standard_error_eV": 0.14, "barrier_standard_error_is": "from the 0.27 eV by which such a contact's cells usually scatter", "chemical_potentials_against_the_elements_eV": {"B": -1.32, "N": -1.32, "Ta": -0.48, "Ni": -0.24}, "cells": [{"contact_face": "(101)", "contact_strains_percent": [6.2, -1.7], "area_angstrom2": 55.4, "formula": "B90N90Ni38Ta20", "electron_barrier_eV": 3.18, "hole_barrier_eV": 2.6, "interface_energy_J_per_m2": 3.83, "k_mesh": [6, 2, 1], "largest_force_eV_per_angstrom": 0.349, "relaxation_settled": true, "thickest_mixed_layer_angstrom": 0.0, "contact_atoms": 58, "contact_atoms_over_3.6_angstrom_from_the_semiconductors": 38, "structure_from_the_learned_potential": {"lattice_angstrom": [[2.555, 3.613, 0.0], [-10.22, 7.227, 0.0], [-2.703, 0.55, 33.258]], "species": ["Ni", "Ni", "Ni", "Ni", "Ni", "Ni", "Ni", "Ni", "Ta", "Ta", "Ta", "Ta", "Ni", "Ni", "Ni", "Ni", "N", "N", "N", "N", "B", "N", "B", "B", "N", "B", "B", "B", "B", "N", "N", "N", "B", "B", "B", "N", "N", "B", "B", "N", "N", "N", "N", "N", "B", "N", "N", "B", "B", "B", "B", "B", "N", "B", "B", "B", "N", "N", "B", "N", "N", "B", "B", "N", "B", "B", "N", "B", "B", "B", "N", "B", "N", "N", "N", "N", "N", "N", "N", "N", "N", "N", "B", "B", "B", "B", "B", "B", "N", "N", "N", "N", "N", "N", "B", "B", "B", "B", "B", "B", "N", "N", "N", "N", "N", "N", "B", "B", "B", "B", "B", "B", "N", "N", "N", "N", "N", "N", "B", "B", "B", "B", "B", "B", "N", "N", "N", "N", "N", "N", "B", "B", "B", "B", "B", "B", "N", "N", "N", "N", "N", "N", "B", "B", "B", "B", "B", "B", "N", "B", "N", "N", "B", "B", "B", "B", "N", "N", "N", "B", "B", "N", "B", "N", "B", "B", "N", "N", "N", "B", "B", "N", "B", "N", "N", "B", "N", "B", "B", "B", "B", "N", "N", "N", "B", "B", "B", "N", "N", "B", "N", "N", "B", "N", "B", "N", "Ni", "Ni", "Ta", "Ta", "Ta", "Ta", "Ni", "Ni", "Ni", "Ni", "Ni", "Ni", "Ni", "Ni", "Ta", "Ta", "Ta", "Ta", "Ni", "Ni", "Ni", "Ni", "Ni", "Ni", "Ni", "Ni", "Ta", "Ta", "Ta", "Ta", "Ni", "Ni", "Ni", "Ni", "Ni", "Ni", "Ni", "Ni", "Ta", "Ta", "Ta", "Ta"], "cartesian_positions_angstrom": [[-7.494, 10.688, -13.678], [-5.63, 7.75, -13.482], [-3.802, 5.097, -13.484], [-1.871, 2.649, -13.578], [0.377, 3.934, -12.993], [-8.015, 8.402, -12.824], [-1.731, 6.35, -12.735], [-6.212, 5.457, -12.619], [-8.52, 6.059, -11.775], [-0.139, 1.829, -11.799], [-4.234, 6.722, -11.552], [-2.338, 4.158, -11.577], [1.97, 3.167, -11.247], [-0.055, 5.265, -11.176], [-4.788, 4.296, -10.987], [-6.58, 7.45, -11.028], [-2.564, 6.349, -9.582], [-7.651, 6.264, -9.593], [-0.002, 2.591, -9.579], [-2.549, 2.723, -9.56], [-3.826, 5.46, -9.513], [-5.096, 6.339, -9.516], [-1.285, 5.513, -9.53], [-6.392, 9.007, -9.505], [-7.674, 9.857, -9.506], [-6.345, 5.486, -9.491], [-1.301, 1.858, -9.483], [1.271, 1.891, -9.386], [-0.016, 3.61, -8.333], [-1.279, 4.515, -8.326], [1.257, 4.472, -8.322], [-8.942, 8.072, -8.324], [-7.659, 7.198, -8.3], [-5.102, 3.622, -8.29], [-2.549, 3.638, -8.287], [-6.374, 4.512, -8.302], [-3.817, 4.51, -8.289], [2.545, 3.599, -8.288], [-5.096, 7.239, -8.266], [-6.383, 8.097, -8.272], [-0.006, 2.699, -7.047], [-2.546, 2.709, -7.026], [-7.666, 6.313, -7.023], [-2.545, 6.327, -7.021], [-1.269, 5.425, -7.011], [-5.102, 6.333, -7.005], [-7.674, 9.928, -7.011], [-1.28, 1.794, -7.016], [-3.825, 5.426, -6.998], [-6.378, 5.429, -6.997], [1.274, 1.799, -6.994], [-6.392, 9.026, -6.995], [-1.274, 4.506, -5.749], [-0.003, 3.601, -5.744], [-5.101, 3.608, -5.734], [-2.549, 3.608, -5.737], [-1.282, 0.886, -5.752], [-8.943, 8.117, -5.742], [-7.664, 7.216, -5.737], [-3.824, 4.507, -5.737], [-6.379, 4.51, -5.737], [-0.001, -0.008, -5.732], [-5.103, 7.224, -5.728], [-6.389, 8.119, -5.736], [-1.273, 5.418, -4.463], [-1.28, 1.8, -4.466], [-0.003, 2.702, -4.474], [-3.828, 5.417, -4.458], [-6.383, 5.421, -4.457], [1.28, 1.807, -4.458], [-2.552, 2.707, -4.472], [-6.387, 9.029, -4.457], [-2.552, 6.32, -4.47], [-7.663, 9.935, -4.469], [-7.666, 6.32, -4.471], [-5.105, 6.323, -4.466], [-6.387, 8.13, -3.194], [-3.832, 4.517, -3.194], [-6.387, 4.517, -3.194], [-1.278, 4.517, -3.194], [-8.942, 8.13, -3.194], [-1.278, 0.903, -3.194], [-7.665, 7.227, -3.194], [-5.11, 3.613, -3.194], [-5.11, 7.227, -3.194], [-2.555, 3.613, -3.194], [-10.22, 7.227, -3.194], [0.0, 3.613, -3.194], [-7.665, 6.323, -1.916], [-2.555, 6.323, -1.916], [-5.11, 6.323, -1.916], [-2.555, 2.71, -1.916], [-7.665, 9.936, -1.916], [0.0, 2.71, -1.916], [-6.387, 9.033, -1.916], [-3.832, 5.42, -1.916], [-6.387, 5.42, -1.916], [-1.278, 5.42, -1.916], [1.278, 1.807, -1.916], [-1.278, 1.807, -1.916], [-6.387, 8.13, -0.639], [-3.832, 4.517, -0.639], [-6.387, 4.517, -0.639], [-1.278, 4.517, -0.639], [-8.942, 8.13, -0.639], [-1.278, 0.903, -0.639], [-7.665, 7.227, -0.639], [-5.11, 3.613, -0.639], [-5.11, 7.227, -0.639], [-2.555, 3.613, -0.639], [0.0, 0.0, -0.639], [0.0, 3.613, -0.639], [-7.665, 6.323, 0.639], [-2.555, 6.323, 0.639], [-5.11, 6.323, 0.639], [-2.555, 2.71, 0.639], [-7.665, 9.936, 0.639], [0.0, 2.71, 0.639], [-6.387, 9.033, 0.639], [-3.832, 5.42, 0.639], [-6.387, 5.42, 0.639], [-1.278, 5.42, 0.639], [-8.942, 9.033, 0.639], [-1.278, 1.807, 0.639], [-6.387, 8.13, 1.916], [-3.832, 4.517, 1.916], [-6.387, 4.517, 1.916], [-1.278, 4.517, 1.916], [-8.942, 8.13, 1.916], [-1.278, 0.903, 1.916], [-7.665, 7.227, 1.916], [-5.11, 3.613, 1.916], [-5.11, 7.227, 1.916], [-2.555, 3.613, 1.916], [-10.22, 7.227, 1.916], [0.0, 3.613, 1.916], [-7.665, 6.323, 3.194], [-2.555, 6.323, 3.194], [-5.11, 6.323, 3.194], [-2.555, 2.71, 3.194], [-7.665, 9.936, 3.194], [0.0, 2.71, 3.194], [-6.387, 9.033, 3.194], [-3.832, 5.42, 3.194], [-6.387, 5.42, 3.194], [-1.278, 5.42, 3.194], [1.278, 1.807, 3.194], [-1.278, 1.807, 3.194], [-6.393, 8.124, 4.46], [-5.119, 7.221, 4.45], [-6.393, 4.501, 4.459], [-8.941, 8.127, 4.463], [-7.668, 7.228, 4.454], [0.004, 3.609, 4.466], [0.004, 0.001, 4.462], [-5.107, 3.605, 4.467], [-1.276, 0.906, 4.481], [-1.276, 4.516, 4.479], [-3.833, 4.515, 4.48], [-2.556, 3.612, 4.469], [-6.389, 5.413, 5.705], [-5.112, 6.311, 5.726], [-6.384, 9.028, 5.714], [-7.671, 6.32, 5.73], [-1.278, 5.416, 5.734], [1.273, 1.81, 5.722], [0.003, 2.717, 5.751], [-7.664, 9.929, 5.747], [-2.551, 6.305, 5.75], [-3.832, 5.415, 5.746], [-1.271, 1.816, 5.749], [-2.557, 2.702, 5.766], [-5.113, 7.223, 6.999], [-3.825, 8.088, 6.998], [-6.399, 8.113, 7.002], [-7.679, 7.25, 7.013], [-8.961, 8.13, 7.011], [-0.004, 0.006, 7.02], [0.013, 3.636, 7.033], [-5.095, 3.598, 7.036], [-2.561, 3.607, 7.036], [-1.255, 0.921, 7.033], [-1.291, 4.489, 7.047], [-3.823, 4.501, 7.048], [-6.413, 5.491, 8.12], [-1.301, 5.489, 8.179], [-6.369, 9.092, 8.188], [-7.665, 6.269, 8.217], [-5.124, 6.287, 8.224], [1.222, 1.859, 8.26], [-7.656, 9.9, 8.309], [0.019, 2.804, 8.314], [-1.215, 1.905, 8.293], [-2.528, 6.304, 8.307], [-3.832, 5.464, 8.335], [-2.592, 2.647, 8.38], [0.217, 0.51, 9.684], [-5.088, 8.689, 9.826], [-3.844, 3.512, 10.095], [0.374, 4.216, 10.199], [-5.367, 6.102, 10.274], [-7.706, 8.862, 10.305], [-1.881, 4.896, 11.071], [-3.571, 7.41, 11.313], [-0.072, 2.1, 11.383], [-8.372, 6.699, 11.413], [-2.407, 2.603, 11.994], [-6.12, 7.886, 12.034], [2.019, 3.413, 12.096], [-4.112, 5.06, 12.235], [-8.657, 8.372, 13.109], [-0.374, 3.894, 13.078], [-2.156, 6.432, 13.127], [-6.668, 5.618, 12.994], [-6.575, 9.634, 13.964], [-0.881, 1.573, 13.96], [-2.705, 4.089, 14.166], [-4.624, 6.942, 13.933], [-7.062, 7.308, 14.863], [1.2, 2.861, 14.931], [-0.687, 5.42, 15.132], [-5.158, 4.657, 14.878], [-9.502, 7.719, 15.879], [-1.164, 3.134, 15.952], [-3.127, 5.976, 15.872], [-5.038, 8.647, 15.831], [-7.436, 9.003, 16.761], [0.874, 4.409, 16.942], [-3.648, 3.698, 16.776], [-5.551, 6.372, 16.757], [-7.961, 6.665, 17.769], [0.394, 2.096, 17.855], [-1.589, 5.01, 17.745], [-3.549, 7.704, 17.732], [2.429, 3.41, 18.724], [-2.073, 2.656, 18.63], [-4.054, 5.381, 18.667], [-5.963, 7.965, 18.732]]}, "structure_relaxed_in_r2scan": {"lattice_angstrom": [[2.555, 3.613, 0.0], [-10.22, 7.227, 0.0], [-2.65, 0.554, 33.297]], "species": ["Ni", "Ni", "Ni", "Ni", "Ni", "Ni", "Ni", "Ni", "Ta", "Ta", "Ta", "Ta", "Ni", "Ni", "Ni", "Ni", "N", "N", "N", "N", "B", "N", "B", "B", "N", "B", "B", "B", "B", "N", "N", "N", "B", "B", "B", "N", "N", "B", "B", "N", "N", "N", "N", "N", "B", "N", "N", "B", "B", "B", "B", "B", "N", "B", "B", "B", "N", "N", "B", "N", "N", "B", "B", "N", "B", "B", "N", "B", "B", "B", "N", "B", "N", "N", "N", "N", "N", "N", "N", "N", "N", "N", "B", "B", "B", "B", "B", "B", "N", "N", "N", "N", "N", "N", "B", "B", "B", "B", "B", "B", "N", "N", "N", "N", "N", "N", "B", "B", "B", "B", "B", "B", "N", "N", "N", "N", "N", "N", "B", "B", "B", "B", "B", "B", "N", "N", "N", "N", "N", "N", "B", "B", "B", "B", "B", "B", "N", "N", "N", "N", "N", "N", "B", "B", "B", "B", "B", "B", "N", "B", "N", "N", "B", "B", "B", "B", "N", "N", "N", "B", "B", "N", "B", "N", "B", "B", "N", "N", "N", "B", "B", "N", "B", "N", "N", "B", "N", "B", "B", "B", "B", "N", "N", "N", "B", "B", "B", "N", "N", "B", "N", "N", "B", "N", "B", "N", "Ni", "Ni", "Ta", "Ta", "Ta", "Ta", "Ni", "Ni", "Ni", "Ni", "Ni", "Ni", "Ni", "Ni", "Ta", "Ta", "Ta", "Ta", "Ni", "Ni", "Ni", "Ni", "Ni", "Ni", "Ni", "Ni", "Ta", "Ta", "Ta", "Ta", "Ni", "Ni", "Ni", "Ni", "Ni", "Ni", "Ni", "Ni", "Ta", "Ta", "Ta", "Ta"], "cartesian_positions_angstrom": [[-7.58, 10.758, -13.686], [-5.726, 7.833, -13.571], [-3.82, 5.064, -13.507], [-1.956, 2.725, -13.548], [0.311, 3.975, -12.994], [-8.095, 8.472, -12.892], [-1.823, 6.376, -12.718], [-6.283, 5.513, -12.688], [-8.534, 6.12, -11.787], [-0.151, 1.905, -11.78], [-4.435, 6.769, -11.581], [-2.459, 4.19, -11.532], [1.967, 3.21, -11.252], [-0.101, 5.274, -11.162], [-4.95, 4.324, -10.98], [-6.708, 7.592, -11.083], [-2.569, 6.35, -9.568], [-7.651, 6.284, -9.598], [-0.009, 2.609, -9.579], [-2.555, 2.764, -9.567], [-3.836, 5.471, -9.523], [-5.09, 6.34, -9.511], [-1.288, 5.549, -9.514], [-6.404, 9.021, -9.53], [-7.684, 9.889, -9.502], [-6.346, 5.483, -9.536], [-1.302, 1.868, -9.506], [1.268, 1.891, -9.424], [-0.016, 3.618, -8.344], [-1.274, 4.533, -8.316], [1.253, 4.493, -8.316], [-8.945, 8.089, -8.32], [-7.664, 7.206, -8.332], [-5.111, 3.631, -8.294], [-2.558, 3.658, -8.296], [-6.376, 4.526, -8.299], [-3.827, 4.522, -8.28], [2.544, 3.611, -8.315], [-5.098, 7.258, -8.291], [-6.392, 8.11, -8.28], [-0.008, 2.706, -7.039], [-2.547, 2.724, -7.02], [-7.672, 6.318, -7.025], [-2.549, 6.336, -7.006], [-1.27, 5.439, -7.022], [-5.1, 6.336, -7.008], [-7.676, 9.938, -7.013], [-1.286, 1.807, -7.028], [-3.828, 5.434, -7.012], [-6.382, 5.438, -7.02], [1.274, 1.808, -7.021], [-6.395, 9.032, -7.018], [-1.272, 4.524, -5.75], [-0.002, 3.614, -5.755], [-5.104, 3.628, -5.736], [-2.55, 3.624, -5.743], [-1.283, 0.905, -5.75], [-8.95, 8.132, -5.752], [-7.668, 7.23, -5.754], [-3.823, 4.526, -5.74], [-6.385, 4.526, -5.746], [-0.006, 0.004, -5.748], [-5.108, 7.235, -5.74], [-6.391, 8.133, -5.74], [-1.272, 5.425, -4.468], [-1.279, 1.807, -4.47], [-0.002, 2.71, -4.475], [-3.828, 5.421, -4.464], [-6.385, 5.425, -4.467], [1.277, 1.809, -4.47], [-2.549, 2.714, -4.471], [-6.39, 9.036, -4.468], [-2.552, 6.325, -4.468], [-7.668, 9.942, -4.473], [-7.666, 6.327, -4.475], [-5.104, 6.326, -4.467], [-6.387, 8.13, -3.194], [-3.832, 4.517, -3.194], [-6.387, 4.517, -3.194], [-1.278, 4.517, -3.194], [-8.942, 8.13, -3.194], [-1.278, 0.903, -3.194], [-7.665, 7.227, -3.194], [-5.11, 3.613, -3.194], [-5.11, 7.227, -3.194], [-2.555, 3.613, -3.194], [-10.22, 7.227, -3.194], [0.0, 3.613, -3.194], [-7.665, 6.323, -1.916], [-2.555, 6.323, -1.916], [-5.11, 6.323, -1.916], [-2.555, 2.71, -1.916], [-7.665, 9.936, -1.916], [0.0, 2.71, -1.916], [-6.387, 9.033, -1.916], [-3.832, 5.42, -1.916], [-6.387, 5.42, -1.916], [-1.278, 5.42, -1.916], [1.278, 1.807, -1.916], [-1.278, 1.807, -1.916], [-6.387, 8.13, -0.639], [-3.832, 4.517, -0.639], [-6.387, 4.517, -0.639], [-1.278, 4.517, -0.639], [-8.942, 8.13, -0.639], [-1.278, 0.903, -0.639], [-7.665, 7.227, -0.639], [-5.11, 3.613, -0.639], [-5.11, 7.227, -0.639], [-2.555, 3.613, -0.639], [0.0, 0.0, -0.639], [0.0, 3.613, -0.639], [-7.665, 6.323, 0.639], [-2.555, 6.323, 0.639], [-5.11, 6.323, 0.639], [-2.555, 2.71, 0.639], [-7.665, 9.936, 0.639], [0.0, 2.71, 0.639], [-6.387, 9.033, 0.639], [-3.832, 5.42, 0.639], [-6.387, 5.42, 0.639], [-1.278, 5.42, 0.639], [-8.942, 9.033, 0.639], [-1.278, 1.807, 0.639], [-6.387, 8.13, 1.916], [-3.832, 4.517, 1.916], [-6.387, 4.517, 1.916], [-1.278, 4.517, 1.916], [-8.942, 8.13, 1.916], [-1.278, 0.903, 1.916], [-7.665, 7.227, 1.916], [-5.11, 3.613, 1.916], [-5.11, 7.227, 1.916], [-2.555, 3.613, 1.916], [-10.22, 7.227, 1.916], [0.0, 3.613, 1.916], [-7.665, 6.323, 3.194], [-2.555, 6.323, 3.194], [-5.11, 6.323, 3.194], [-2.555, 2.71, 3.194], [-7.665, 9.936, 3.194], [0.0, 2.71, 3.194], [-6.387, 9.033, 3.194], [-3.832, 5.42, 3.194], [-6.387, 5.42, 3.194], [-1.278, 5.42, 3.194], [1.278, 1.807, 3.194], [-1.278, 1.807, 3.194], [-6.388, 8.134, 4.471], [-5.113, 7.215, 4.476], [-6.394, 4.514, 4.468], [-8.944, 8.139, 4.469], [-7.669, 7.23, 4.472], [0.003, 3.614, 4.474], [-0.004, 0.012, 4.469], [-5.113, 3.608, 4.478], [-1.282, 0.914, 4.469], [-1.275, 4.522, 4.478], [-3.83, 4.512, 4.477], [-2.552, 3.611, 4.478], [-6.393, 5.424, 5.736], [-5.116, 6.316, 5.748], [-6.385, 9.043, 5.75], [-7.669, 6.338, 5.749], [-1.286, 5.43, 5.744], [1.271, 1.824, 5.743], [0.001, 2.726, 5.747], [-7.667, 9.947, 5.751], [-2.555, 6.316, 5.751], [-3.833, 5.42, 5.762], [-1.269, 1.82, 5.753], [-2.555, 2.705, 5.764], [-5.112, 7.239, 7.019], [-3.826, 8.104, 7.018], [-6.392, 8.126, 7.024], [-7.675, 7.27, 7.046], [-8.958, 8.157, 7.03], [-0.004, 0.03, 7.026], [0.007, 3.652, 7.034], [-5.099, 3.612, 7.053], [-2.572, 3.608, 7.048], [-1.264, 0.936, 7.03], [-1.297, 4.492, 7.038], [-3.828, 4.505, 7.056], [-6.411, 5.495, 8.15], [-1.308, 5.503, 8.157], [-6.349, 9.104, 8.209], [-7.653, 6.299, 8.233], [-5.115, 6.302, 8.211], [1.208, 1.891, 8.279], [-7.652, 9.905, 8.32], [-0.001, 2.829, 8.303], [-1.224, 1.893, 8.33], [-2.52, 6.32, 8.298], [-3.832, 5.474, 8.339], [-2.602, 2.646, 8.381], [0.207, 0.552, 9.686], [-5.043, 8.809, 9.889], [-3.847, 3.518, 10.112], [0.279, 4.203, 10.164], [-5.3, 6.236, 10.253], [-7.7, 8.916, 10.302], [-1.935, 4.928, 11.183], [-3.527, 7.514, 11.297], [-0.035, 2.128, 11.392], [-8.426, 6.811, 11.428], [-2.388, 2.555, 12.018], [-6.17, 7.967, 12.094], [1.971, 3.483, 12.068], [-4.157, 5.199, 12.247], [-8.639, 8.449, 13.147], [-0.366, 3.915, 13.108], [-2.148, 6.552, 13.131], [-6.672, 5.697, 12.997], [-6.588, 9.721, 13.98], [-0.854, 1.564, 14.027], [-2.703, 4.222, 14.094], [-4.637, 7.033, 13.948], [-7.053, 7.37, 14.888], [1.196, 2.866, 15.021], [-0.692, 5.538, 15.081], [-5.172, 4.734, 14.906], [-9.51, 7.738, 15.925], [-1.205, 3.247, 15.94], [-3.146, 6.036, 15.889], [-5.055, 8.698, 15.864], [-7.475, 9.009, 16.853], [0.826, 4.536, 16.894], [-3.676, 3.755, 16.797], [-5.582, 6.416, 16.808], [-7.98, 6.656, 17.835], [0.345, 2.213, 17.814], [-1.623, 5.062, 17.77], [-3.556, 7.741, 17.741], [2.369, 3.511, 18.71], [-2.113, 2.711, 18.651], [-4.07, 5.432, 18.713], [-5.992, 7.976, 18.79]]}}, {"contact_face": "(001)", "contact_strains_percent": [-0.5, -6.2], "area_angstrom2": 55.4, "formula": "B96N96Ni36Ta24", "electron_barrier_eV": 3.3, "hole_barrier_eV": 2.48, "interface_energy_J_per_m2": 3.53, "k_mesh": [6, 2, 1], "largest_force_eV_per_angstrom": 0.215, "relaxation_settled": true, "thickest_mixed_layer_angstrom": 0.0, "contact_atoms": 60, "contact_atoms_over_3.6_angstrom_from_the_semiconductors": 38, "structure_from_the_learned_potential": {"lattice_angstrom": [[2.555, 3.613, 0.0], [-10.22, 7.227, 0.0], [-0.841, 2.416, 35.023]], "species": ["Ni", "Ni", "Ni", "Ni", "Ni", "Ni", "Ni", "Ni", "Ni", "Ni", "Ni", "Ni", "Ta", "Ta", "Ta", "Ta", "Ta", "Ta", "N", "N", "B", "N", "B", "N", "B", "N", "N", "B", "B", "B", "B", "N", "N", "B", "B", "B", "N", "B", "N", "N", "B", "N", "N", "N", "N", "B", "B", "B", "N", "N", "N", "B", "B", "B", "B", "B", "B", "B", "N", "N", "N", "B", "B", "N", "N", "N", "B", "B", "B", "N", "N", "B", "N", "N", "B", "N", "B", "N", "N", "N", "N", "N", "N", "N", "B", "B", "B", "B", "B", "B", "N", "N", "N", "N", "N", "N", "B", "B", "B", "B", "B", "B", "N", "N", "N", "N", "N", "N", "B", "B", "B", "B", "B", "B", "N", "N", "N", "N", "N", "N", "B", "B", "B", "B", "B", "B", "N", "N", "N", "N", "N", "N", "B", "B", "B", "B", "B", "B", "N", "N", "N", "N", "N", "N", "B", "B", "B", "B", "B", "B", "N", "N", "B", "N", "B", "B", "B", "N", "N", "N", "B", "B", "N", "N", "B", "N", "N", "B", "B", "N", "B", "N", "B", "B", "B", "B", "B", "N", "N", "B", "N", "B", "N", "B", "N", "N", "N", "B", "N", "B", "N", "N", "B", "B", "B", "N", "B", "N", "B", "B", "B", "N", "N", "B", "N", "N", "B", "B", "N", "N", "Ta", "Ta", "Ta", "Ta", "Ta", "Ta", "Ni", "Ni", "Ni", "Ni", "Ni", "Ni", "Ni", "Ni", "Ni", "Ni", "Ni", "Ni", "Ta", "Ta", "Ta", "Ta", "Ta", "Ta", "Ni", "Ni", "Ni", "Ni", "Ni", "Ni", "Ni", "Ni", "Ni", "Ni", "Ni", "Ni", "Ta", "Ta", "Ta", "Ta", "Ta", "Ta"], "cartesian_positions_angstrom": [[-2.129, 1.904, -14.198], [-2.378, 5.115, -14.195], [-5.385, 4.614, -14.148], [-5.607, 7.808, -14.107], [1.14, 2.873, -14.112], [-8.876, 6.808, -14.056], [-3.752, 3.292, -12.905], [-0.862, 3.651, -12.867], [-4.019, 6.413, -12.856], [-0.196, 1.109, -12.808], [-7.533, 8.598, -12.759], [-6.884, 6.038, -12.752], [-2.218, 2.009, -11.548], [-2.468, 5.084, -11.504], [1.054, 2.798, -11.42], [-5.529, 7.67, -11.389], [-5.24, 4.583, -11.387], [-8.804, 6.944, -11.339], [-5.182, 6.275, -9.651], [-2.551, 6.361, -9.65], [-3.848, 5.469, -9.58], [-7.678, 9.903, -9.558], [-1.225, 5.511, -9.566], [-2.493, 2.722, -9.551], [-6.486, 5.426, -9.543], [0.032, 2.623, -9.503], [-7.726, 6.319, -9.498], [-6.404, 9.069, -9.474], [-8.93, 8.994, -9.447], [-1.247, 1.862, -9.424], [-5.108, 3.624, -8.334], [-1.26, 4.528, -8.328], [-3.83, 4.53, -8.321], [-2.539, 3.655, -8.318], [0.007, 3.611, -8.298], [-5.127, 7.201, -8.302], [-3.857, 8.094, -8.297], [2.548, 3.594, -8.278], [-6.402, 8.089, -8.282], [1.282, 4.488, -8.283], [-7.677, 7.204, -8.25], [-8.94, 8.086, -8.244], [-2.549, 6.32, -7.054], [-2.537, 2.726, -7.036], [-5.125, 6.299, -7.039], [-1.257, 5.438, -7.037], [-3.832, 5.421, -7.029], [-6.4, 5.397, -7.008], [-7.665, 9.915, -7.005], [0.005, 2.704, -7.008], [-7.67, 6.299, -6.993], [-1.271, 1.813, -7.0], [-6.388, 9.019, -6.986], [1.278, 1.8, -6.982], [-5.108, 3.604, -5.751], [-2.547, 3.62, -5.754], [-0.005, 3.617, -5.741], [-5.113, 7.21, -5.743], [-3.831, 4.514, -5.756], [-1.275, 4.528, -5.76], [-6.391, 4.498, -5.747], [-0.005, -0.01, -5.729], [-7.67, 7.212, -5.726], [-1.28, 0.902, -5.739], [-8.95, 8.118, -5.728], [-6.393, 8.109, -5.734], [-3.83, 5.414, -4.466], [-1.276, 5.418, -4.469], [-6.388, 5.41, -4.461], [-5.111, 6.312, -4.473], [-2.554, 6.317, -4.474], [-1.281, 1.81, -4.46], [-2.559, 2.716, -4.475], [-0.007, 2.716, -4.469], [1.268, 1.804, -4.455], [-7.669, 9.926, -4.466], [-6.386, 9.025, -4.457], [-7.666, 6.316, -4.464], [-6.387, 8.13, -3.194], [-3.832, 4.517, -3.194], [-6.387, 4.517, -3.194], [-1.278, 4.517, -3.194], [-8.942, 8.13, -3.194], [-1.278, 0.903, -3.194], [-7.665, 7.227, -3.194], [-5.11, 3.613, -3.194], [-5.11, 7.227, -3.194], [-2.555, 3.613, -3.194], [-10.22, 7.227, -3.194], [0.0, 3.613, -3.194], [-7.665, 6.323, -1.916], [-2.555, 6.323, -1.916], [-5.11, 6.323, -1.916], [-2.555, 2.71, -1.916], [-7.665, 9.936, -1.916], [0.0, 2.71, -1.916], [-6.387, 9.033, -1.916], [-3.832, 5.42, -1.916], [-6.387, 5.42, -1.916], [-1.278, 5.42, -1.916], [1.278, 1.807, -1.916], [-1.278, 1.807, -1.916], [-6.387, 8.13, -0.639], [-3.832, 4.517, -0.639], [-6.387, 4.517, -0.639], [-1.278, 4.517, -0.639], [-8.942, 8.13, -0.639], [-1.278, 0.903, -0.639], [-7.665, 7.227, -0.639], [-5.11, 3.613, -0.639], [-5.11, 7.227, -0.639], [-2.555, 3.613, -0.639], [0.0, 0.0, -0.639], [0.0, 3.613, -0.639], [-7.665, 6.323, 0.639], [-2.555, 6.323, 0.639], [-5.11, 6.323, 0.639], [-2.555, 2.71, 0.639], [-7.665, 9.936, 0.639], [0.0, 2.71, 0.639], [-6.387, 9.033, 0.639], [-3.832, 5.42, 0.639], [-6.387, 5.42, 0.639], [-1.278, 5.42, 0.639], [-8.942, 9.033, 0.639], [-1.278, 1.807, 0.639], [-6.387, 8.13, 1.916], [-3.832, 4.517, 1.916], [-6.387, 4.517, 1.916], [-1.278, 4.517, 1.916], [-8.942, 8.13, 1.916], [-1.278, 0.903, 1.916], [-7.665, 7.227, 1.916], [-5.11, 3.613, 1.916], [-5.11, 7.227, 1.916], [-2.555, 3.613, 1.916], [-10.22, 7.227, 1.916], [0.0, 3.613, 1.916], [-7.665, 6.323, 3.194], [-2.555, 6.323, 3.194], [-5.11, 6.323, 3.194], [-2.555, 2.71, 3.194], [-7.665, 9.936, 3.194], [0.0, 2.71, 3.194], [-6.387, 9.033, 3.194], [-3.832, 5.42, 3.194], [-6.387, 5.42, 3.194], [-1.278, 5.42, 3.194], [1.278, 1.807, 3.194], [-1.278, 1.807, 3.194], [-6.386, 4.514, 4.465], [-8.939, 8.134, 4.466], [-7.661, 7.228, 4.457], [-6.388, 8.136, 4.473], [-5.109, 7.228, 4.457], [-5.11, 3.608, 4.458], [0.003, 0.006, 4.461], [-1.282, 0.905, 4.474], [-1.275, 4.51, 4.473], [-3.829, 4.504, 4.472], [-2.549, 3.608, 4.459], [0.001, 3.611, 4.465], [-7.666, 6.321, 5.732], [-5.117, 6.315, 5.736], [-6.391, 5.414, 5.72], [-7.66, 9.937, 5.739], [-2.559, 6.31, 5.742], [-6.383, 9.031, 5.741], [1.282, 1.808, 5.739], [-2.549, 2.715, 5.749], [-3.84, 5.411, 5.736], [0.009, 2.72, 5.757], [-1.269, 1.814, 5.749], [-1.272, 5.419, 5.745], [-7.667, 7.23, 6.986], [-5.107, 7.221, 6.992], [0.004, 0.01, 6.998], [-6.387, 4.502, 6.985], [-6.387, 8.111, 7.011], [-2.562, 7.21, 7.008], [-8.944, 8.128, 7.011], [-2.552, 3.612, 7.034], [-1.262, 0.923, 7.034], [0.017, 3.635, 7.037], [-3.84, 4.503, 7.034], [-1.273, 4.53, 7.055], [-7.658, 6.29, 8.245], [-6.392, 5.41, 8.245], [-7.654, 9.92, 8.283], [-6.387, 9.024, 8.279], [-5.12, 6.297, 8.29], [-2.582, 6.296, 8.298], [-3.85, 5.404, 8.299], [-8.924, 9.036, 8.301], [-1.251, 1.85, 8.323], [-2.548, 2.719, 8.326], [-1.282, 5.441, 8.343], [0.029, 2.734, 8.335], [0.038, 0.061, 9.433], [-7.64, 7.206, 9.445], [-5.114, 7.285, 9.478], [-6.434, 4.535, 9.5], [-8.902, 8.052, 9.508], [-2.645, 7.246, 9.541], [-1.213, 0.914, 9.553], [-6.389, 8.119, 9.565], [0.053, 3.715, 9.575], [-2.564, 3.664, 9.582], [-1.274, 4.563, 9.658], [-3.893, 4.48, 9.654], [-4.954, 8.776, 11.344], [-1.406, 6.386, 11.382], [-4.246, 5.871, 11.392], [-7.872, 8.242, 11.419], [-1.186, 3.273, 11.505], [1.626, 3.826, 11.552], [-5.6, 4.231, 12.75], [-6.244, 6.818, 12.767], [-9.112, 6.557, 12.809], [-2.75, 4.589, 12.853], [0.436, 1.851, 12.872], [0.078, 5.091, 12.907], [-5.022, 8.643, 14.058], [-7.77, 8.336, 14.113], [-4.336, 6.002, 14.107], [-4.12, 2.786, 14.145], [-1.098, 3.292, 14.192], [1.707, 3.711, 14.196], [-2.819, 4.538, 15.494], [0.171, 5.144, 15.531], [-6.226, 6.944, 15.461], [-3.174, 7.688, 15.488], [0.541, 2.012, 15.55], [-6.569, 10.048, 15.475], [-1.022, 3.455, 16.89], [1.75, 3.736, 16.902], [-4.387, 5.933, 16.839], [-1.629, 6.222, 16.854], [-7.756, 8.371, 16.872], [-5.029, 8.664, 16.846], [-2.932, 4.381, 18.149], [0.288, 5.265, 18.176], [-6.291, 6.864, 18.137], [-3.137, 7.714, 18.136], [0.477, 1.955, 18.181], [-6.484, 10.201, 18.153], [-4.504, 5.781, 19.493], [-1.586, 6.238, 19.479], [-7.842, 8.303, 19.527], [-4.932, 8.792, 19.509], [-1.057, 3.376, 19.542], [1.852, 3.888, 19.578]]}, "structure_relaxed_in_r2scan": {"lattice_angstrom": [[2.555, 3.613, 0.0], [-10.22, 7.227, 0.0], [-0.843, 2.409, 35.038]], "species": ["Ni", "Ni", "Ni", "Ni", "Ni", "Ni", "Ni", "Ni", "Ni", "Ni", "Ni", "Ni", "Ta", "Ta", "Ta", "Ta", "Ta", "Ta", "N", "N", "B", "N", "B", "N", "B", "N", "N", "B", "B", "B", "B", "N", "N", "B", "B", "B", "N", "B", "N", "N", "B", "N", "N", "N", "N", "B", "B", "B", "N", "N", "N", "B", "B", "B", "B", "B", "B", "B", "N", "N", "N", "B", "B", "N", "N", "N", "B", "B", "B", "N", "N", "B", "N", "N", "B", "N", "B", "N", "N", "N", "N", "N", "N", "N", "B", "B", "B", "B", "B", "B", "N", "N", "N", "N", "N", "N", "B", "B", "B", "B", "B", "B", "N", "N", "N", "N", "N", "N", "B", "B", "B", "B", "B", "B", "N", "N", "N", "N", "N", "N", "B", "B", "B", "B", "B", "B", "N", "N", "N", "N", "N", "N", "B", "B", "B", "B", "B", "B", "N", "N", "N", "N", "N", "N", "B", "B", "B", "B", "B", "B", "N", "N", "B", "N", "B", "B", "B", "N", "N", "N", "B", "B", "N", "N", "B", "N", "N", "B", "B", "N", "B", "N", "B", "B", "B", "B", "B", "N", "N", "B", "N", "B", "N", "B", "N", "N", "N", "B", "N", "B", "N", "N", "B", "B", "B", "N", "B", "N", "B", "B", "B", "N", "N", "B", "N", "N", "B", "B", "N", "N", "Ta", "Ta", "Ta", "Ta", "Ta", "Ta", "Ni", "Ni", "Ni", "Ni", "Ni", "Ni", "Ni", "Ni", "Ni", "Ni", "Ni", "Ni", "Ta", "Ta", "Ta", "Ta", "Ta", "Ta", "Ni", "Ni", "Ni", "Ni", "Ni", "Ni", "Ni", "Ni", "Ni", "Ni", "Ni", "Ni", "Ta", "Ta", "Ta", "Ta", "Ta", "Ta"], "cartesian_positions_angstrom": [[-2.092, 1.984, -14.222], [-2.424, 5.079, -14.186], [-5.35, 4.643, -14.139], [-5.731, 7.65, -14.112], [1.13, 2.877, -14.094], [-8.912, 6.797, -14.04], [-3.782, 3.253, -12.927], [-0.836, 3.706, -12.891], [-3.988, 6.466, -12.853], [-0.172, 1.136, -12.814], [-7.595, 8.565, -12.77], [-7.008, 5.856, -12.758], [-2.231, 1.993, -11.613], [-2.481, 5.053, -11.484], [1.059, 2.834, -11.398], [-5.635, 7.609, -11.407], [-5.268, 4.57, -11.368], [-8.836, 6.914, -11.328], [-5.2, 6.25, -9.667], [-2.572, 6.367, -9.668], [-3.864, 5.493, -9.576], [-7.666, 9.921, -9.555], [-1.214, 5.544, -9.59], [-2.484, 2.75, -9.596], [-6.517, 5.434, -9.536], [0.053, 2.642, -9.508], [-7.707, 6.365, -9.479], [-6.374, 9.062, -9.518], [-8.92, 8.998, -9.447], [-1.225, 1.868, -9.46], [-5.116, 3.633, -8.341], [-1.253, 4.555, -8.347], [-3.835, 4.539, -8.333], [-2.526, 3.671, -8.351], [0.013, 3.627, -8.315], [-5.138, 7.208, -8.296], [-3.869, 8.1, -8.303], [2.552, 3.611, -8.296], [-6.385, 8.11, -8.282], [1.282, 4.51, -8.296], [-7.668, 7.23, -8.26], [-8.936, 8.099, -8.245], [-2.552, 6.331, -7.055], [-2.543, 2.734, -7.052], [-5.12, 6.303, -7.033], [-1.263, 5.442, -7.051], [-3.83, 5.422, -7.036], [-6.401, 5.401, -7.012], [-7.667, 9.928, -7.012], [-0.004, 2.719, -7.011], [-7.661, 6.314, -6.991], [-1.276, 1.818, -7.012], [-6.384, 9.033, -7.004], [1.272, 1.81, -6.993], [-5.103, 3.612, -5.759], [-2.546, 3.621, -5.765], [0.001, 3.622, -5.746], [-5.111, 7.223, -5.745], [-3.825, 4.519, -5.757], [-1.272, 4.529, -5.763], [-6.384, 4.505, -5.744], [0.001, -0.004, -5.739], [-7.662, 7.221, -5.731], [-1.273, 0.907, -5.741], [-8.944, 8.126, -5.732], [-6.387, 8.126, -5.735], [-3.829, 5.419, -4.474], [-1.276, 5.422, -4.479], [-6.385, 5.416, -4.466], [-5.108, 6.319, -4.474], [-2.552, 6.325, -4.478], [-1.28, 1.812, -4.469], [-2.556, 2.717, -4.477], [-0.002, 2.714, -4.467], [1.273, 1.806, -4.465], [-7.667, 9.933, -4.464], [-6.385, 9.034, -4.462], [-7.661, 6.321, -4.462], [-6.387, 8.13, -3.194], [-3.832, 4.517, -3.194], [-6.387, 4.517, -3.194], [-1.278, 4.517, -3.194], [-8.942, 8.13, -3.194], [-1.278, 0.903, -3.194], [-7.665, 7.227, -3.194], [-5.11, 3.613, -3.194], [-5.11, 7.227, -3.194], [-2.555, 3.613, -3.194], [-10.22, 7.227, -3.194], [0.0, 3.613, -3.194], [-7.665, 6.323, -1.916], [-2.555, 6.323, -1.916], [-5.11, 6.323, -1.916], [-2.555, 2.71, -1.916], [-7.665, 9.936, -1.916], [0.0, 2.71, -1.916], [-6.387, 9.033, -1.916], [-3.832, 5.42, -1.916], [-6.387, 5.42, -1.916], [-1.278, 5.42, -1.916], [1.278, 1.807, -1.916], [-1.278, 1.807, -1.916], [-6.387, 8.13, -0.639], [-3.832, 4.517, -0.639], [-6.387, 4.517, -0.639], [-1.278, 4.517, -0.639], [-8.942, 8.13, -0.639], [-1.278, 0.903, -0.639], [-7.665, 7.227, -0.639], [-5.11, 3.613, -0.639], [-5.11, 7.227, -0.639], [-2.555, 3.613, -0.639], [0.0, 0.0, -0.639], [0.0, 3.613, -0.639], [-7.665, 6.323, 0.639], [-2.555, 6.323, 0.639], [-5.11, 6.323, 0.639], [-2.555, 2.71, 0.639], [-7.665, 9.936, 0.639], [0.0, 2.71, 0.639], [-6.387, 9.033, 0.639], [-3.832, 5.42, 0.639], [-6.387, 5.42, 0.639], [-1.278, 5.42, 0.639], [-8.942, 9.033, 0.639], [-1.278, 1.807, 0.639], [-6.387, 8.13, 1.916], [-3.832, 4.517, 1.916], [-6.387, 4.517, 1.916], [-1.278, 4.517, 1.916], [-8.942, 8.13, 1.916], [-1.278, 0.903, 1.916], [-7.665, 7.227, 1.916], [-5.11, 3.613, 1.916], [-5.11, 7.227, 1.916], [-2.555, 3.613, 1.916], [-10.22, 7.227, 1.916], [0.0, 3.613, 1.916], [-7.665, 6.323, 3.194], [-2.555, 6.323, 3.194], [-5.11, 6.323, 3.194], [-2.555, 2.71, 3.194], [-7.665, 9.936, 3.194], [0.0, 2.71, 3.194], [-6.387, 9.033, 3.194], [-3.832, 5.42, 3.194], [-6.387, 5.42, 3.194], [-1.278, 5.42, 3.194], [1.278, 1.807, 3.194], [-1.278, 1.807, 3.194], [-6.386, 4.514, 4.461], [-8.946, 8.136, 4.469], [-7.668, 7.23, 4.463], [-6.386, 8.129, 4.466], [-5.108, 7.225, 4.464], [-5.111, 3.607, 4.467], [-0.003, 0.006, 4.467], [-1.28, 0.91, 4.479], [-1.278, 4.517, 4.477], [-3.834, 4.511, 4.473], [-2.554, 3.612, 4.474], [-0.001, 3.616, 4.477], [-7.663, 6.323, 5.73], [-5.105, 6.32, 5.739], [-6.383, 5.417, 5.728], [-7.667, 9.948, 5.744], [-2.557, 6.312, 5.746], [-6.39, 9.04, 5.736], [1.275, 1.819, 5.747], [-2.558, 2.716, 5.758], [-3.835, 5.411, 5.746], [0.003, 2.728, 5.764], [-1.274, 1.823, 5.761], [-1.276, 5.419, 5.758], [-7.667, 7.234, 6.992], [-5.107, 7.228, 7.006], [-0.0, 0.018, 7.014], [-6.384, 4.507, 6.986], [-6.387, 8.128, 7.008], [-2.57, 7.206, 7.016], [-8.944, 8.14, 7.012], [-2.553, 3.614, 7.039], [-1.27, 0.932, 7.045], [0.011, 3.638, 7.053], [-3.843, 4.493, 7.035], [-1.278, 4.528, 7.055], [-7.654, 6.294, 8.243], [-6.388, 5.421, 8.258], [-7.657, 9.932, 8.294], [-6.387, 9.034, 8.295], [-5.108, 6.304, 8.283], [-2.591, 6.289, 8.305], [-3.862, 5.401, 8.296], [-8.927, 9.049, 8.315], [-1.248, 1.861, 8.35], [-2.556, 2.73, 8.336], [-1.283, 5.438, 8.343], [0.024, 2.748, 8.348], [0.055, 0.061, 9.46], [-7.639, 7.194, 9.445], [-5.093, 7.256, 9.52], [-6.426, 4.56, 9.481], [-8.886, 8.063, 9.507], [-2.681, 7.24, 9.535], [-1.205, 0.943, 9.597], [-6.384, 8.117, 9.555], [0.066, 3.736, 9.591], [-2.584, 3.686, 9.577], [-1.291, 4.558, 9.669], [-3.921, 4.442, 9.668], [-4.998, 8.725, 11.331], [-1.434, 6.373, 11.367], [-4.359, 5.799, 11.409], [-7.876, 8.261, 11.394], [-1.2, 3.238, 11.482], [1.606, 3.796, 11.611], [-5.737, 4.039, 12.755], [-6.313, 6.77, 12.774], [-9.102, 6.568, 12.819], [-2.706, 4.656, 12.849], [0.444, 1.89, 12.894], [0.05, 5.049, 12.924], [-5.07, 8.624, 14.047], [-7.794, 8.32, 14.09], [-4.465, 5.829, 14.115], [-4.067, 2.835, 14.132], [-1.14, 3.262, 14.18], [1.74, 3.771, 14.219], [-2.817, 4.554, 15.498], [0.147, 5.131, 15.544], [-6.269, 6.925, 15.471], [-3.245, 7.608, 15.456], [0.543, 2.03, 15.55], [-6.6, 10.01, 15.494], [-1.064, 3.395, 16.886], [1.759, 3.773, 16.904], [-4.479, 5.834, 16.83], [-1.599, 6.301, 16.841], [-7.828, 8.303, 16.885], [-5.021, 8.667, 16.852], [-2.887, 4.439, 18.156], [0.234, 5.23, 18.183], [-6.289, 6.902, 18.164], [-3.212, 7.616, 18.148], [0.485, 1.975, 18.195], [-6.556, 10.106, 18.179], [-4.541, 5.747, 19.483], [-1.578, 6.27, 19.492], [-7.911, 8.226, 19.575], [-4.948, 8.78, 19.524], [-1.068, 3.36, 19.556], [1.824, 3.879, 19.582]]}}, {"contact_face": "(101)", "contact_strains_percent": [4.9, -0.5], "area_angstrom2": 55.4, "formula": "B90N90Ni38Ta20", "electron_barrier_eV": 2.98, "hole_barrier_eV": 2.8, "interface_energy_J_per_m2": 3.93, "rough_electron_barriers_at_the_semiconductors_upper_and_lower_faces_from_the_field_in_its_middle_eV": [2.88, 3.08], "k_mesh": [4, 4, 1], "largest_force_eV_per_angstrom": 0.216, "relaxation_settled": true, "thickest_mixed_layer_angstrom": 0.0, "contact_atoms": 58, "contact_atoms_over_3.6_angstrom_from_the_semiconductors": 37, "structure_from_the_learned_potential": {"lattice_angstrom": [[5.11, 3.613, 0.0], [-5.11, 7.227, 0.0], [2.156, -2.447, 33.494]], "species": ["Ni", "Ni", "Ni", "Ni", "Ni", "Ni", "Ni", "Ni", "Ta", "Ta", "Ta", "Ta", "Ni", "Ni", "Ni", "B", "N", "N", "N", "B", "N", "N", "B", "N", "B", "B", "B", "N", "N", "B", "B", "B", "N", "N", "B", "B", "N", "N", "B", "N", "B", "N", "N", "N", "B", "N", "N", "B", "B", "B", "B", "B", "B", "N", "B", "N", "B", "B", "B", "N", "N", "N", "N", "B", "B", "B", "B", "B", "N", "N", "N", "N", "N", "B", "N", "N", "N", "N", "N", "N", "N", "B", "B", "B", "B", "B", "B", "N", "N", "N", "N", "N", "N", "B", "B", "B", "B", "B", "B", "N", "N", "N", "N", "N", "N", "B", "B", "B", "B", "B", "B", "N", "N", "N", "N", "N", "N", "B", "B", "B", "B", "B", "B", "N", "N", "N", "N", "N", "N", "B", "B", "B", "B", "B", "B", "N", "N", "N", "N", "N", "N", "B", "B", "B", "B", "B", "B", "B", "N", "B", "B", "N", "N", "N", "B", "N", "B", "B", "N", "B", "B", "N", "B", "N", "B", "B", "N", "B", "N", "N", "N", "B", "N", "B", "B", "N", "N", "B", "N", "B", "N", "N", "B", "B", "N", "B", "B", "B", "N", "B", "N", "B", "N", "N", "N", "Ni", "Ni", "Ni", "Ta", "Ta", "Ta", "Ta", "Ni", "Ni", "Ni", "Ni", "Ni", "Ni", "Ni", "Ni", "Ta", "Ta", "Ta", "Ta", "Ni", "Ni", "Ni", "Ni", "Ni", "Ni", "Ni", "Ni", "Ta", "Ta", "Ta", "Ta", "Ni", "Ni", "Ni", "Ni", "Ni", "Ni", "Ni", "Ni", "Ta", "Ta", "Ta", "Ta"], "cartesian_positions_angstrom": [[3.512, 5.345, -13.559], [1.241, 3.514, -13.505], [0.017, 8.07, -13.396], [-2.852, 6.152, -13.321], [-1.08, 4.144, -12.891], [-0.177, 10.58, -12.761], [-2.343, 8.818, -12.574], [1.184, 5.794, -12.586], [0.088, 2.033, -11.664], [-1.047, 6.668, -11.54], [2.729, 3.938, -11.463], [2.136, 7.646, -11.409], [-0.013, 8.953, -11.152], [-3.514, 7.344, -11.037], [0.13, 4.386, -10.866], [-1.304, 1.841, -9.638], [2.519, 6.334, -9.614], [0.015, 2.691, -9.601], [2.589, 2.719, -9.573], [1.336, 1.826, -9.554], [-2.545, 6.255, -9.566], [-0.048, 6.258, -9.543], [1.262, 5.478, -9.511], [0.021, 9.897, -9.486], [-3.852, 5.453, -9.473], [-1.283, 5.412, -9.456], [-1.256, 9.141, -9.438], [3.837, 4.524, -8.328], [-1.29, 8.1, -8.31], [0.007, 3.59, -8.3], [2.568, 3.625, -8.299], [0.004, 0.037, -8.304], [1.293, 0.896, -8.298], [1.276, 4.498, -8.298], [-2.558, 7.215, -8.295], [2.538, 7.192, -8.288], [-1.293, 4.456, -8.277], [1.27, 8.087, -8.287], [-0.015, 7.219, -8.283], [0.006, 2.701, -7.026], [-1.278, 1.811, -7.025], [2.554, 2.712, -7.024], [-0.0, 9.934, -7.021], [2.544, 6.304, -7.022], [1.283, 1.808, -7.006], [-2.553, 6.308, -7.028], [-0.005, 6.315, -7.018], [-1.284, 9.035, -6.997], [1.272, 5.404, -7.0], [1.278, 9.025, -7.001], [-1.276, 5.409, -6.995], [-0.001, 3.609, -5.738], [2.557, 3.62, -5.742], [1.284, 0.894, -5.753], [-2.548, 7.219, -5.74], [3.837, 4.522, -5.753], [-2.561, 3.609, -5.743], [-0.001, 0.003, -5.741], [0.005, 7.225, -5.735], [-1.272, 8.125, -5.742], [1.27, 4.512, -5.74], [1.275, 8.134, -5.74], [-1.283, 4.514, -5.742], [-1.274, 1.81, -4.467], [-1.28, 9.038, -4.466], [1.283, 1.802, -4.473], [1.282, 5.421, -4.465], [-3.835, 5.422, -4.462], [-2.557, 6.319, -4.467], [0.007, 2.705, -4.472], [2.553, 2.713, -4.472], [2.556, 6.324, -4.472], [0.002, 6.321, -4.47], [-1.276, 5.422, -4.462], [-0.001, 9.937, -4.473], [1.278, 8.13, -3.194], [1.278, 0.903, -3.194], [3.832, 4.517, -3.194], [-1.278, 4.517, -3.194], [-1.278, 8.13, -3.194], [1.278, 4.517, -3.194], [-2.555, 7.227, -3.194], [2.555, 3.613, -3.194], [0.0, 3.613, -3.194], [0.0, 7.227, -3.194], [-5.11, 7.227, -3.194], [-2.555, 3.613, -3.194], [-2.555, 6.323, -1.916], [2.555, 2.71, -1.916], [0.0, 2.71, -1.916], [0.0, 6.323, -1.916], [0.0, 9.936, -1.916], [2.555, 6.323, -1.916], [-1.278, 9.033, -1.916], [-1.278, 1.807, -1.916], [1.278, 5.42, -1.916], [-3.832, 5.42, -1.916], [1.278, 1.807, -1.916], [-1.278, 5.42, -1.916], [-1.278, 8.13, -0.639], [3.832, 4.517, -0.639], [1.278, 4.517, -0.639], [1.278, 8.13, -0.639], [1.278, 0.903, -0.639], [-1.278, 4.517, -0.639], [-5.11, 7.227, -0.639], [0.0, 3.613, -0.639], [-2.555, 3.613, -0.639], [-2.555, 7.227, -0.639], [2.555, 3.613, -0.639], [0.0, 7.227, -0.639], [0.0, 9.936, 0.639], [0.0, 2.71, 0.639], [2.555, 6.323, 0.639], [-2.555, 6.323, 0.639], [2.555, 2.71, 0.639], [0.0, 6.323, 0.639], [1.278, 1.807, 0.639], [1.278, 5.42, 0.639], [-1.278, 5.42, 0.639], [-1.278, 9.033, 0.639], [-1.278, 1.807, 0.639], [-3.832, 5.42, 0.639], [1.278, 0.903, 1.916], [1.278, 4.517, 1.916], [-1.278, 4.517, 1.916], [-1.278, 8.13, 1.916], [3.832, 4.517, 1.916], [1.278, 8.13, 1.916], [2.555, 3.613, 1.916], [-2.555, 3.613, 1.916], [0.0, 7.227, 1.916], [-5.11, 7.227, 1.916], [0.0, 3.613, 1.916], [-2.555, 7.227, 1.916], [2.555, 2.71, 3.194], [2.555, 6.323, 3.194], [0.0, 6.323, 3.194], [0.0, 9.936, 3.194], [0.0, 2.71, 3.194], [-2.555, 6.323, 3.194], [-1.278, 1.807, 3.194], [-1.278, 5.42, 3.194], [-3.832, 5.42, 3.194], [1.278, 1.807, 3.194], [1.278, 5.42, 3.194], [-1.278, 9.033, 3.194], [2.561, 3.608, 4.459], [1.282, 4.508, 4.465], [-0.004, 7.224, 4.461], [0.008, 3.606, 4.46], [3.836, 4.504, 4.467], [-1.274, 4.509, 4.477], [-1.279, 8.124, 4.474], [0.003, -0.009, 4.47], [1.279, 0.894, 4.475], [-2.55, 3.608, 4.469], [-2.554, 7.226, 4.47], [1.278, 8.119, 4.473], [-1.288, 5.42, 5.723], [1.278, 5.416, 5.722], [2.557, 2.714, 5.738], [1.288, 1.802, 5.732], [0.006, 2.702, 5.733], [-1.265, 1.795, 5.736], [-3.826, 5.405, 5.736], [-0.008, 6.316, 5.744], [-1.282, 9.034, 5.738], [0.007, 9.917, 5.758], [2.559, 6.31, 5.75], [-2.557, 6.32, 5.768], [2.567, 3.641, 6.998], [1.267, 4.49, 7.002], [0.003, 3.611, 7.0], [-0.013, 7.226, 7.005], [3.852, 4.492, 7.017], [1.275, 8.081, 7.024], [0.018, -0.015, 7.039], [-1.282, 8.1, 7.045], [2.547, 7.19, 7.038], [1.284, 0.873, 7.054], [-1.285, 4.475, 7.05], [-2.56, 7.232, 7.045], [-1.282, 5.531, 8.093], [2.567, 2.694, 8.168], [1.288, 1.913, 8.178], [1.263, 5.447, 8.177], [-3.828, 5.407, 8.21], [0.01, 2.726, 8.234], [-1.286, 9.096, 8.258], [-0.033, 6.276, 8.284], [-1.229, 1.821, 8.288], [2.527, 6.225, 8.298], [0.024, 9.884, 8.316], [-2.53, 6.233, 8.371], [1.198, 7.001, 9.759], [-0.203, 0.454, 9.788], [2.445, 2.158, 9.927], [-1.234, 7.284, 10.284], [2.573, 4.807, 10.291], [0.09, 2.844, 10.382], [-3.809, 5.754, 10.474], [0.157, 5.227, 11.305], [-2.14, 3.669, 11.374], [-0.949, 9.733, 11.505], [-3.637, 8.079, 11.606], [0.452, 7.666, 12.188], [1.821, 3.313, 12.244], [-0.933, 1.369, 12.232], [-2.03, 6.02, 12.354], [1.912, 5.717, 13.189], [-4.447, 6.511, 13.337], [-0.6, 3.873, 13.277], [-1.866, 8.374, 13.302], [3.424, 3.621, 14.248], [-3.027, 4.475, 14.193], [0.82, 1.77, 14.132], [-0.367, 6.363, 14.27], [-0.244, 8.787, 15.302], [-1.548, 2.446, 15.138], [-2.797, 6.937, 15.142], [1.057, 4.263, 15.14], [1.246, 6.678, 16.147], [-0.045, 0.379, 16.147], [-1.319, 4.867, 16.124], [2.469, 2.175, 16.101], [2.706, 4.629, 17.054], [-3.611, 5.592, 17.12], [0.126, 2.798, 17.046], [-1.205, 7.248, 17.069], [-1.015, 9.742, 17.97], [-2.2, 3.457, 18.077], [-3.481, 8.025, 18.109], [0.309, 5.248, 18.136], [0.489, 7.721, 18.921], [-0.777, 1.348, 18.998], [-2.008, 5.885, 19.045], [1.743, 3.269, 18.933]]}, "structure_relaxed_in_r2scan": {"lattice_angstrom": [[5.11, 3.613, 0.0], [-5.11, 7.227, 0.0], [2.323, -2.343, 33.479]], "species": ["Ni", "Ni", "Ni", "Ni", "Ni", "Ni", "Ni", "Ni", "Ta", "Ta", "Ta", "Ta", "Ni", "Ni", "Ni", "B", "N", "N", "N", "B", "N", "N", "B", "N", "B", "B", "B", "N", "N", "B", "B", "B", "N", "N", "B", "B", "N", "N", "B", "N", "B", "N", "N", "N", "B", "N", "N", "B", "B", "B", "B", "B", "B", "N", "B", "N", "B", "B", "B", "N", "N", "N", "N", "B", "B", "B", "B", "B", "N", "N", "N", "N", "N", "B", "N", "N", "N", "N", "N", "N", "N", "B", "B", "B", "B", "B", "B", "N", "N", "N", "N", "N", "N", "B", "B", "B", "B", "B", "B", "N", "N", "N", "N", "N", "N", "B", "B", "B", "B", "B", "B", "N", "N", "N", "N", "N", "N", "B", "B", "B", "B", "B", "B", "N", "N", "N", "N", "N", "N", "B", "B", "B", "B", "B", "B", "N", "N", "N", "N", "N", "N", "B", "B", "B", "B", "B", "B", "B", "N", "B", "B", "N", "N", "N", "B", "N", "B", "B", "N", "B", "B", "N", "B", "N", "B", "B", "N", "B", "N", "N", "N", "B", "N", "B", "B", "N", "N", "B", "N", "B", "N", "N", "B", "B", "N", "B", "B", "B", "N", "B", "N", "B", "N", "N", "N", "Ni", "Ni", "Ni", "Ta", "Ta", "Ta", "Ta", "Ni", "Ni", "Ni", "Ni", "Ni", "Ni", "Ni", "Ni", "Ta", "Ta", "Ta", "Ta", "Ni", "Ni", "Ni", "Ni", "Ni", "Ni", "Ni", "Ni", "Ta", "Ta", "Ta", "Ta", "Ni", "Ni", "Ni", "Ni", "Ni", "Ni", "Ni", "Ni", "Ta", "Ta", "Ta", "Ta"], "cartesian_positions_angstrom": [[3.448, 5.307, -13.507], [1.143, 3.419, -13.53], [-0.047, 8.019, -13.423], [-2.885, 6.108, -13.304], [-1.144, 4.126, -12.896], [-0.232, 10.524, -12.781], [-2.394, 8.741, -12.586], [1.11, 5.738, -12.607], [0.014, 1.956, -11.676], [-1.082, 6.64, -11.534], [2.647, 3.792, -11.502], [2.128, 7.531, -11.402], [0.001, 8.907, -11.17], [-3.616, 7.318, -11.036], [0.141, 4.296, -10.924], [-1.321, 1.857, -9.628], [2.516, 6.351, -9.582], [0.02, 2.698, -9.613], [2.592, 2.73, -9.567], [1.343, 1.831, -9.582], [-2.54, 6.258, -9.552], [-0.048, 6.293, -9.52], [1.242, 5.485, -9.54], [0.04, 9.921, -9.508], [-3.843, 5.453, -9.48], [-1.271, 5.418, -9.469], [-1.251, 9.147, -9.478], [3.836, 4.54, -8.332], [-1.279, 8.126, -8.318], [0.015, 3.602, -8.313], [2.568, 3.636, -8.312], [0.009, 0.051, -8.32], [1.3, 0.905, -8.312], [1.282, 4.513, -8.302], [-2.546, 7.225, -8.31], [2.541, 7.215, -8.291], [-1.278, 4.47, -8.284], [1.27, 8.108, -8.28], [-0.012, 7.231, -8.3], [0.011, 2.705, -7.031], [-1.274, 1.811, -7.037], [2.564, 2.721, -7.018], [-0.001, 9.95, -7.027], [2.553, 6.313, -7.016], [1.293, 1.812, -7.025], [-2.556, 6.316, -7.022], [-0.008, 6.316, -7.013], [-1.276, 9.047, -7.02], [1.276, 5.418, -7.016], [1.27, 9.036, -7.011], [-1.28, 5.41, -7.005], [0.001, 3.611, -5.749], [2.559, 3.62, -5.745], [1.281, 0.902, -5.747], [-2.553, 7.226, -5.751], [3.839, 4.519, -5.751], [-2.556, 3.607, -5.744], [0.002, 0.0, -5.749], [-0.001, 7.226, -5.745], [-1.278, 8.132, -5.75], [1.274, 4.514, -5.741], [1.278, 8.129, -5.739], [-1.28, 4.511, -5.736], [-1.277, 1.809, -4.473], [-1.276, 9.036, -4.471], [1.278, 1.807, -4.471], [1.278, 5.419, -4.467], [-3.831, 5.423, -4.468], [-2.554, 6.327, -4.47], [0.002, 2.711, -4.472], [2.555, 2.71, -4.469], [2.552, 6.323, -4.467], [0.003, 6.324, -4.467], [-1.276, 5.424, -4.466], [0.002, 9.938, -4.467], [1.278, 8.13, -3.194], [1.278, 0.903, -3.194], [3.832, 4.517, -3.194], [-1.278, 4.517, -3.194], [-1.278, 8.13, -3.194], [1.278, 4.517, -3.194], [-2.555, 7.227, -3.194], [2.555, 3.613, -3.194], [0.0, 3.613, -3.194], [0.0, 7.227, -3.194], [-5.11, 7.227, -3.194], [-2.555, 3.613, -3.194], [-2.555, 6.323, -1.916], [2.555, 2.71, -1.916], [0.0, 2.71, -1.916], [0.0, 6.323, -1.916], [0.0, 9.936, -1.916], [2.555, 6.323, -1.916], [-1.278, 9.033, -1.916], [-1.278, 1.807, -1.916], [1.278, 5.42, -1.916], [-3.832, 5.42, -1.916], [1.278, 1.807, -1.916], [-1.278, 5.42, -1.916], [-1.278, 8.13, -0.639], [3.832, 4.517, -0.639], [1.278, 4.517, -0.639], [1.278, 8.13, -0.639], [1.278, 0.903, -0.639], [-1.278, 4.517, -0.639], [-5.11, 7.227, -0.639], [0.0, 3.613, -0.639], [-2.555, 3.613, -0.639], [-2.555, 7.227, -0.639], [2.555, 3.613, -0.639], [0.0, 7.227, -0.639], [0.0, 9.936, 0.639], [0.0, 2.71, 0.639], [2.555, 6.323, 0.639], [-2.555, 6.323, 0.639], [2.555, 2.71, 0.639], [0.0, 6.323, 0.639], [1.278, 1.807, 0.639], [1.278, 5.42, 0.639], [-1.278, 5.42, 0.639], [-1.278, 9.033, 0.639], [-1.278, 1.807, 0.639], [-3.832, 5.42, 0.639], [1.278, 0.903, 1.916], [1.278, 4.517, 1.916], [-1.278, 4.517, 1.916], [-1.278, 8.13, 1.916], [3.832, 4.517, 1.916], [1.278, 8.13, 1.916], [2.555, 3.613, 1.916], [-2.555, 3.613, 1.916], [0.0, 7.227, 1.916], [-5.11, 7.227, 1.916], [0.0, 3.613, 1.916], [-2.555, 7.227, 1.916], [2.555, 2.71, 3.194], [2.555, 6.323, 3.194], [0.0, 6.323, 3.194], [0.0, 9.936, 3.194], [0.0, 2.71, 3.194], [-2.555, 6.323, 3.194], [-1.278, 1.807, 3.194], [-1.278, 5.42, 3.194], [-3.832, 5.42, 3.194], [1.278, 1.807, 3.194], [1.278, 5.42, 3.194], [-1.278, 9.033, 3.194], [2.555, 3.618, 4.463], [1.278, 4.526, 4.467], [-0.006, 7.23, 4.465], [0.007, 3.617, 4.463], [3.837, 4.515, 4.468], [-1.283, 4.513, 4.47], [-1.279, 8.133, 4.479], [0.002, -0.005, 4.474], [1.277, 0.903, 4.474], [-2.56, 3.611, 4.473], [-2.558, 7.234, 4.472], [1.275, 8.128, 4.472], [-1.295, 5.428, 5.72], [1.27, 5.429, 5.741], [2.556, 2.721, 5.734], [1.283, 1.818, 5.736], [0.004, 2.718, 5.729], [-1.267, 1.812, 5.742], [-3.84, 5.416, 5.747], [-0.016, 6.32, 5.735], [-1.281, 9.04, 5.757], [0.0, 9.932, 5.752], [2.553, 6.318, 5.75], [-2.564, 6.324, 5.76], [2.56, 3.67, 7.008], [1.254, 4.524, 7.005], [-0.001, 3.635, 7.007], [-0.023, 7.229, 7.018], [3.849, 4.528, 7.01], [1.266, 8.094, 7.029], [0.011, 0.004, 7.046], [-1.287, 8.113, 7.047], [2.535, 7.195, 7.053], [1.284, 0.898, 7.046], [-1.3, 4.499, 7.042], [-2.566, 7.24, 7.067], [-1.302, 5.553, 8.089], [2.559, 2.725, 8.159], [1.283, 1.931, 8.185], [1.242, 5.418, 8.261], [-3.861, 5.398, 8.261], [-0.002, 2.758, 8.232], [-1.286, 9.121, 8.278], [-0.058, 6.287, 8.298], [-1.217, 1.839, 8.285], [2.515, 6.238, 8.326], [0.017, 9.932, 8.287], [-2.54, 6.265, 8.37], [1.304, 7.174, 9.74], [-0.134, 0.53, 9.765], [2.529, 2.248, 9.929], [-1.106, 7.36, 10.25], [2.622, 4.853, 10.286], [0.176, 2.937, 10.344], [-3.717, 5.851, 10.533], [0.291, 5.35, 11.342], [-2.081, 3.711, 11.412], [-0.875, 9.85, 11.53], [-3.563, 8.158, 11.571], [0.537, 7.762, 12.164], [1.894, 3.399, 12.268], [-0.837, 1.469, 12.25], [-1.944, 6.106, 12.271], [2.023, 5.776, 13.205], [-4.349, 6.598, 13.37], [-0.486, 3.936, 13.268], [-1.768, 8.431, 13.286], [3.503, 3.674, 14.239], [-2.882, 4.584, 14.188], [0.946, 1.849, 14.147], [-0.316, 6.395, 14.223], [-0.173, 8.822, 15.254], [-1.436, 2.504, 15.124], [-2.681, 7.04, 15.169], [1.152, 4.327, 15.162], [1.341, 6.749, 16.117], [0.043, 0.44, 16.139], [-1.219, 4.944, 16.118], [2.57, 2.247, 16.108], [2.812, 4.722, 17.037], [-3.544, 5.623, 17.052], [0.189, 2.861, 17.04], [-1.083, 7.336, 17.059], [-0.932, 9.836, 18.019], [-2.113, 3.529, 18.04], [-3.392, 8.066, 18.078], [0.408, 5.328, 18.132], [0.581, 7.805, 18.892], [-0.682, 1.425, 18.979], [-1.927, 5.958, 19.014], [1.819, 3.351, 18.905]]}}, {"contact_face": "(101)", "contact_strains_percent": [-1.1, -6.2], "area_angstrom2": 36.9, "formula": "B60N60Ni21Ta12", "electron_barrier_eV": 3.09, "hole_barrier_eV": 2.69, "interface_energy_J_per_m2": 3.99, "rough_electron_barriers_at_the_semiconductors_upper_and_lower_faces_from_the_field_in_its_middle_eV": [3.15, 3.03], "k_mesh": [6, 4, 1], "largest_force_eV_per_angstrom": 0.3, "relaxation_settled": true, "thickest_mixed_layer_angstrom": 0.0, "contact_atoms": 33, "contact_atoms_over_3.6_angstrom_from_the_semiconductors": 19, "structure_from_the_learned_potential": {"lattice_angstrom": [[2.555, 3.613, 0.0], [-7.665, 3.613, 0.0], [-3.092, 1.504, 31.234]], "species": ["Ni", "Ni", "Ni", "Ni", "Ni", "Ni", "Ta", "Ta", "Ta", "Ni", "Ni", "N", "N", "N", "B", "B", "B", "N", "B", "B", "N", "N", "B", "N", "B", "B", "N", "N", "B", "B", "N", "B", "N", "B", "N", "B", "N", "N", "B", "N", "B", "B", "N", "N", "N", "N", "N", "B", "B", "B", "B", "N", "N", "N", "N", "B", "B", "B", "B", "N", "N", "N", "N", "B", "B", "B", "B", "N", "N", "N", "N", "B", "B", "B", "B", "N", "N", "N", "N", "B", "B", "B", "B", "N", "N", "N", "N", "B", "B", "B", "B", "N", "B", "N", "N", "B", "B", "N", "B", "N", "B", "N", "N", "B", "N", "B", "B", "B", "B", "N", "B", "N", "N", "N", "B", "B", "N", "N", "B", "B", "N", "B", "N", "B", "B", "B", "N", "N", "N", "N", "B", "Ni", "Ta", "Ta", "Ta", "Ni", "Ni", "Ni", "Ni", "Ni", "Ni", "Ta", "Ta", "Ta", "Ni", "Ni", "Ni", "Ni", "Ni", "Ni", "Ta", "Ta", "Ta"], "cartesian_positions_angstrom": [[0.296, 3.513, -12.672], [-3.828, 2.088, -12.626], [-5.64, 4.629, -12.274], [-3.392, 5.87, -11.544], [-1.957, 3.417, -11.654], [-0.42, 1.29, -11.628], [-4.03, 3.902, -10.417], [1.43, 2.748, -10.441], [-0.458, 4.887, -10.326], [-6.501, 3.851, -9.956], [-1.068, 2.425, -9.607], [-3.83, 4.416, -8.328], [-1.262, 4.508, -8.275], [-1.281, 0.887, -8.284], [-2.512, 3.629, -8.272], [-0.002, 3.649, -8.218], [0.002, 0.088, -8.212], [-6.392, 4.502, -8.198], [-5.144, 3.687, -8.176], [-3.831, 5.399, -7.054], [-5.119, 2.664, -7.056], [-5.105, 6.3, -7.048], [-3.823, 1.809, -7.026], [-2.545, 2.694, -7.021], [1.276, 1.834, -6.999], [-1.283, 1.796, -7.0], [-0.004, 2.689, -7.0], [-3.84, 4.509, -5.761], [-2.556, 3.616, -5.736], [-5.118, 3.607, -5.738], [-1.28, 4.522, -5.745], [0.001, -0.005, -5.734], [-6.393, 4.513, -5.739], [-0.009, 3.609, -5.718], [-1.283, 0.888, -5.74], [-3.832, 5.414, -4.467], [-5.112, 2.704, -4.476], [-2.552, 2.708, -4.471], [-3.83, 1.806, -4.463], [-5.109, 6.316, -4.473], [-1.281, 1.797, -4.464], [1.281, 1.801, -4.46], [-0.002, 2.696, -4.46], [-3.832, 4.517, -3.194], [-1.278, 4.517, -3.194], [-6.387, 4.517, -3.194], [-1.278, 0.903, -3.194], [-5.11, 3.613, -3.194], [-2.555, 3.613, -3.194], [-7.665, 3.613, -3.194], [0.0, 3.613, -3.194], [-5.11, 2.71, -1.916], [-2.555, 2.71, -1.916], [-5.11, 6.323, -1.916], [0.0, 2.71, -1.916], [-3.832, 5.42, -1.916], [-3.832, 1.807, -1.916], [-6.387, 5.42, -1.916], [-1.278, 1.807, -1.916], [-3.832, 4.517, -0.639], [-1.278, 4.517, -0.639], [-6.387, 4.517, -0.639], [-1.278, 0.903, -0.639], [-5.11, 3.613, -0.639], [-2.555, 3.613, -0.639], [-7.665, 3.613, -0.639], [0.0, 3.613, -0.639], [-5.11, 2.71, 0.639], [-2.555, 2.71, 0.639], [-5.11, 6.323, 0.639], [0.0, 2.71, 0.639], [-3.832, 5.42, 0.639], [-1.278, 5.42, 0.639], [-6.387, 5.42, 0.639], [-1.278, 1.807, 0.639], [-3.832, 4.517, 1.916], [-1.278, 4.517, 1.916], [-6.387, 4.517, 1.916], [-1.278, 0.903, 1.916], [-5.11, 3.613, 1.916], [-2.555, 3.613, 1.916], [-7.665, 3.613, 1.916], [0.0, 3.613, 1.916], [-5.11, 2.71, 3.194], [-2.555, 2.71, 3.194], [-5.11, 6.323, 3.194], [0.0, 2.71, 3.194], [-3.832, 5.42, 3.194], [-1.278, 5.42, 3.194], [-6.387, 5.42, 3.194], [-1.278, 1.807, 3.194], [-1.268, 0.912, 4.459], [0.011, 3.624, 4.462], [-1.276, 4.519, 4.468], [-6.378, 4.515, 4.47], [0.006, 0.005, 4.467], [-2.548, 3.614, 4.464], [-3.824, 4.515, 4.472], [-5.101, 3.613, 4.469], [0.01, 2.71, 5.731], [-1.264, 1.806, 5.729], [-5.098, 6.317, 5.743], [-2.548, 2.708, 5.739], [1.288, 1.805, 5.738], [-5.106, 2.706, 5.756], [-3.825, 1.808, 5.739], [-3.825, 5.414, 5.746], [-2.56, 3.607, 6.99], [0.02, 3.623, 6.99], [-1.257, 0.91, 6.998], [0.008, -0.005, 6.999], [-1.281, 4.506, 7.023], [-6.378, 4.502, 7.028], [-3.831, 4.507, 7.029], [-5.1, 3.601, 7.034], [-1.259, 1.823, 8.253], [0.023, 2.717, 8.266], [-2.561, 2.66, 8.28], [-3.84, 1.789, 8.293], [1.29, 1.81, 8.295], [-5.1, 6.308, 8.297], [-3.826, 5.398, 8.33], [-5.111, 2.678, 8.341], [-2.559, 3.637, 9.425], [-0.052, 0.079, 9.49], [0.076, 3.705, 9.514], [-1.265, 1.005, 9.52], [-6.377, 4.498, 9.593], [-3.801, 4.437, 9.574], [-1.299, 4.432, 9.606], [-5.105, 3.61, 9.634], [1.386, 2.468, 10.909], [-2.595, 5.058, 11.386], [-1.078, 2.555, 11.358], [-6.707, 3.717, 11.628], [-3.315, 2.82, 12.474], [0.864, 4.126, 12.492], [-4.844, 5.023, 12.673], [0.335, 1.87, 13.368], [-1.356, 4.169, 13.49], [-5.479, 2.751, 13.703], [-5.364, 6.774, 14.462], [-1.949, 1.9, 14.568], [-3.632, 4.186, 14.677], [-6.058, 4.596, 15.439], [-0.014, 3.24, 15.571], [-4.199, 1.81, 15.739], [-4.08, 5.941, 16.456], [-0.659, 0.994, 16.674], [-2.242, 3.207, 16.769], [1.278, 2.303, 17.609], [-0.39, 4.682, 17.83], [-4.647, 3.581, 17.49]]}, "structure_relaxed_in_r2scan": {"lattice_angstrom": [[2.555, 3.613, 0.0], [-7.665, 3.613, 0.0], [-2.886, 1.512, 31.261]], "species": ["Ni", "Ni", "Ni", "Ni", "Ni", "Ni", "Ta", "Ta", "Ta", "Ni", "Ni", "N", "N", "N", "B", "B", "B", "N", "B", "B", "N", "N", "B", "N", "B", "B", "N", "N", "B", "B", "N", "B", "N", "B", "N", "B", "N", "N", "B", "N", "B", "B", "N", "N", "N", "N", "N", "B", "B", "B", "B", "N", "N", "N", "N", "B", "B", "B", "B", "N", "N", "N", "N", "B", "B", "B", "B", "N", "N", "N", "N", "B", "B", "B", "B", "N", "N", "N", "N", "B", "B", "B", "B", "N", "N", "N", "N", "B", "B", "B", "B", "N", "B", "N", "N", "B", "B", "N", "B", "N", "B", "N", "N", "B", "N", "B", "B", "B", "B", "N", "B", "N", "N", "N", "B", "B", "N", "N", "B", "B", "N", "B", "N", "B", "B", "B", "N", "N", "N", "N", "B", "Ni", "Ta", "Ta", "Ta", "Ni", "Ni", "Ni", "Ni", "Ni", "Ni", "Ta", "Ta", "Ta", "Ni", "Ni", "Ni", "Ni", "Ni", "Ni", "Ta", "Ta", "Ta"], "cartesian_positions_angstrom": [[0.164, 3.469, -12.618], [-4.041, 2.11, -12.622], [-5.75, 4.64, -12.346], [-3.686, 5.975, -11.603], [-2.084, 3.324, -11.641], [-0.46, 1.243, -11.681], [-4.084, 3.994, -10.434], [1.386, 2.759, -10.456], [-0.621, 4.863, -10.377], [-6.536, 3.908, -9.944], [-1.152, 2.333, -9.638], [-3.821, 4.409, -8.338], [-1.258, 4.517, -8.283], [-1.267, 0.882, -8.256], [-2.496, 3.623, -8.276], [0.002, 3.653, -8.248], [0.015, 0.102, -8.192], [-6.38, 4.527, -8.179], [-5.142, 3.694, -8.176], [-3.826, 5.404, -7.072], [-5.112, 2.672, -7.059], [-5.094, 6.312, -7.033], [-3.817, 1.808, -7.054], [-2.536, 2.686, -7.028], [1.275, 1.853, -7.001], [-1.266, 1.803, -6.999], [0.0, 2.713, -7.007], [-3.828, 4.506, -5.769], [-2.547, 3.608, -5.752], [-5.111, 3.613, -5.751], [-1.277, 4.519, -5.746], [0.009, 0.006, -5.734], [-6.383, 4.518, -5.73], [-0.003, 3.617, -5.733], [-1.276, 0.897, -5.732], [-3.826, 5.412, -4.479], [-5.106, 2.705, -4.482], [-2.55, 2.706, -4.468], [-3.827, 1.802, -4.475], [-5.104, 6.312, -4.471], [-1.276, 1.801, -4.466], [1.277, 1.803, -4.463], [-0.0, 2.704, -4.461], [-3.832, 4.517, -3.194], [-1.278, 4.517, -3.194], [-6.387, 4.517, -3.194], [-1.278, 0.903, -3.194], [-5.11, 3.613, -3.194], [-2.555, 3.613, -3.194], [-7.665, 3.613, -3.194], [0.0, 3.613, -3.194], [-5.11, 2.71, -1.916], [-2.555, 2.71, -1.916], [-5.11, 6.323, -1.916], [0.0, 2.71, -1.916], [-3.832, 5.42, -1.916], [-3.832, 1.807, -1.916], [-6.387, 5.42, -1.916], [-1.278, 1.807, -1.916], [-3.832, 4.517, -0.639], [-1.278, 4.517, -0.639], [-6.387, 4.517, -0.639], [-1.278, 0.903, -0.639], [-5.11, 3.613, -0.639], [-2.555, 3.613, -0.639], [-7.665, 3.613, -0.639], [0.0, 3.613, -0.639], [-5.11, 2.71, 0.639], [-2.555, 2.71, 0.639], [-5.11, 6.323, 0.639], [0.0, 2.71, 0.639], [-3.832, 5.42, 0.639], [-1.278, 5.42, 0.639], [-6.387, 5.42, 0.639], [-1.278, 1.807, 0.639], [-3.832, 4.517, 1.916], [-1.278, 4.517, 1.916], [-6.387, 4.517, 1.916], [-1.278, 0.903, 1.916], [-5.11, 3.613, 1.916], [-2.555, 3.613, 1.916], [-7.665, 3.613, 1.916], [0.0, 3.613, 1.916], [-5.11, 2.71, 3.194], [-2.555, 2.71, 3.194], [-5.11, 6.323, 3.194], [0.0, 2.71, 3.194], [-3.832, 5.42, 3.194], [-1.278, 5.42, 3.194], [-6.387, 5.42, 3.194], [-1.278, 1.807, 3.194], [-1.263, 0.906, 4.462], [0.01, 3.62, 4.467], [-1.277, 4.514, 4.465], [-6.381, 4.52, 4.474], [0.01, -0.001, 4.47], [-2.552, 3.609, 4.472], [-3.827, 4.516, 4.473], [-5.107, 3.615, 4.473], [0.01, 2.713, 5.739], [-1.266, 1.806, 5.737], [-5.103, 6.325, 5.746], [-2.556, 2.698, 5.742], [1.287, 1.809, 5.751], [-5.112, 2.712, 5.756], [-3.84, 1.803, 5.742], [-3.832, 5.418, 5.758], [-2.571, 3.607, 7.003], [0.015, 3.623, 7.014], [-1.264, 0.91, 6.996], [0.001, -0.002, 7.02], [-1.288, 4.502, 7.02], [-6.388, 4.509, 7.03], [-3.84, 4.513, 7.032], [-5.113, 3.61, 7.043], [-1.265, 1.826, 8.268], [0.023, 2.721, 8.277], [-2.569, 2.657, 8.278], [-3.848, 1.784, 8.306], [1.279, 1.811, 8.302], [-5.114, 6.32, 8.308], [-3.833, 5.411, 8.353], [-5.115, 2.685, 8.338], [-2.565, 3.635, 9.418], [-0.078, 0.082, 9.516], [0.063, 3.691, 9.544], [-1.283, 1.014, 9.528], [-6.375, 4.488, 9.602], [-3.797, 4.449, 9.567], [-1.303, 4.424, 9.61], [-5.092, 3.636, 9.607], [1.398, 2.438, 10.912], [-2.576, 4.985, 11.406], [-1.093, 2.444, 11.376], [-6.663, 3.703, 11.634], [-3.305, 2.823, 12.504], [0.984, 4.022, 12.555], [-4.83, 5.035, 12.693], [0.365, 1.823, 13.416], [-1.28, 4.116, 13.453], [-5.457, 2.775, 13.68], [-5.307, 6.73, 14.531], [-1.903, 1.884, 14.571], [-3.58, 4.2, 14.658], [-5.994, 4.527, 15.498], [0.026, 3.234, 15.561], [-4.168, 1.862, 15.668], [-4.015, 5.863, 16.539], [-0.606, 0.991, 16.681], [-2.221, 3.273, 16.754], [1.337, 2.296, 17.635], [-0.347, 4.694, 17.744], [-4.607, 3.538, 17.539]]}}], "notes_on_the_results": {"notes": ["the search could add or remove atoms at the chemical potentials given, as if from a reservoir, and the interface energy includes what that gained; had the two crystals been their only source, with pure elements left over, the same cells would give 4.00 J/m², or less if those elements reacted in turn"]}, "run_times": ["structure search with the learned potential PET-MAD, 6 runs (153 to 252 atoms): 635 to 1,524 s each on 16 vCPUs (AMD EPYC, Intel Xeon).", "r²SCAN relaxation in our DFT code, 4 runs (153 to 252 atoms): 243 to 1,996 s each on 16 vCPUs (AMD EPYC, Intel Xeon).", "r²SCAN single point in our DFT code (238 atoms): 1,512 s on 16 vCPUs (Intel Xeon).", "r²SCAN single point in our DFT code, 3 runs (153 to 252 atoms): 131 to 280 s each on 16 vCPUs (Intel Xeon)."]}